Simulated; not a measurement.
{"formula": "BaSrCaWO6", "space_group": "Cm", "property": "electronic permittivity and Born charges", "method": {"name": "HSE06 perturbation theory, with the ions held, on the structure from r²SCAN", "program": "dft", "known_error": "In our tests of HSE06 on 19 crystals without moments, the electronic permittivity was typically 2% from the measured one, and at worst 35% too low."}, "notes": ["The indices and the reflectance, at normal incidence, hold well below the gap and above the vibrations, and the polarisability is by Clausius and Mossotti's relation. A single permittivity is a mean over directions, and the single index and the reflectance follow from the mean electronic permittivity. The principal indices are listed lowest first, and the birefringence is their spread.", "Tensors have x along a and y in the plane of a and b, and a Born tensor is that of the atom at its site's listed position, with a row for each direction of the field. An element's sites are numbered in the structure's order.", "The structure's stability wasn't tested in HSE06.", "The values leave out spin–orbit coupling.", "The remaining notes are on the crystal's structure and ground state.", "In a wide-gap oxide of Ti, V, Nb, Ta, Mo or W, the gap in r²SCAN is typically 0 to 15% below the measured edge of absorption, by our tests."], "caution": "Some of these results are doubtful; see the notes after them.", "values": {"electronic_permittivity": 3.88, "refractive_index": 1.97, "principal_refractive_indices": [1.969, 1.969, 1.974], "birefringence": 0.005, "reflectance_below_the_gap": 0.107, "electronic_polarisability_Å3_per_formula_unit": 16.8, "electronic_permittivity_tensor": [[3.89, 0, -0.01], [0, 3.88, 0], [-0.01, 0, 3.88]], "born_charges_e": [{"site": "Ba", "mean": 2.71, "tensor": [[2.65, 0, -0.02], [0, 2.7, 0], [-0.17, 0, 2.78]]}, {"site": "Sr", "mean": 2.55, "tensor": [[2.58, 0, 0.05], [0, 2.55, 0], [-0.17, 0, 2.51]]}, {"site": "Ca", "mean": 3.0, "tensor": [[2.96, 0, -0.26], [0, 2.96, 0], [0.25, 0, 3.08]]}, {"site": "W", "mean": 7.0, "tensor": [[7.12, 0, -0.04], [0, 6.98, 0], [0.16, 0, 6.91]]}, {"site": "O1", "mean": -2.53, "tensor": [[-2.69, 0, -1.16], [0, -1.78, 0], [-1.14, 0, -3.13]]}, {"site": "O2", "mean": -2.56, "tensor": [[-2.92, 0, -1.08], [0, -1.61, 0], [-1.17, 0, -3.15]]}, {"site": "O3", "mean": -2.54, "tensor": [[-2.42, -0.87, 0.65], [-0.93, -2.89, 0.72], [0.56, 0.66, -2.33]]}, {"site": "O4", "mean": -2.54, "tensor": [[-2.44, 0.83, 0.6], [0.83, -3.01, -0.75], [0.55, -0.79, -2.17]]}]}, "structure": {"cell": {"a": 10.121, "b": 5.87, "c": 5.92, "beta": 125.15}, "sites": [["Ba", "2a", 0, 0, 0], ["Sr", "2a", 0.4975, 0, 0.4826], ["Ca", "2a", 0.2501, 0, 0.747], ["W", "2a", 0.7487, 0, 0.2472], ["O", "2a", 0.5236, 0, 0.9388], ["O", "2a", 0.976, 0, 0.5315], ["O", "4b", 0.2093, 0.2769, 0.4419], ["O", "4b", 0.2861, 0.2605, 0.0681]], "relaxed_in": "r²SCAN", "starting_structure": "a calculated one from the Materials Project"}, "ground_state": {"method": "r²SCAN", "program": "dft", "energy_above_hull_meV_per_atom": 14, "magnetic_order": "none"}, "notes_on_the_results": {"notes": ["Those differ slightly, which adds to the error of any difference between the runs, and can by itself fail a check.", "The field's first k-mesh was too coarse, so HSE06's response is from a finer one."]}, "run_times": {"this_property": ["HSE06 single point (10 atoms, 16 k-points): 7 s on 16 vCPUs (AMD EPYC).", "HSE06 DFPT permittivity and Born charges with their ground state (10 atoms, 16 k-points): 2.3 min on 16 vCPUs (AMD EPYC).", "HSE06 DFPT permittivity and Born charges with their ground state (10 atoms, 4×4×4 k-mesh, further k-points of its own for the field's response): 90 s on 16 vCPUs (Intel Xeon).", "Together these used 62 vCPU-minutes."]}}